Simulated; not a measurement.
{"formula": "CuAl2AsSe2", "space_group": "I-4m2", "property": "Bader charges", "method": {"name": "r²SCAN, with Bader's analysis of the density", "program": "our DFT code", "known_error": "In our tests on over 100 crystals, our DFT code's and VASP's mean charges of an element differed by 0.01 e in the median, and by about 0.3 e at most, in perchlorates, where our DFT code's match a calculation with all the electrons."}, "notes": ["A Bader charge is not an oxidation state: in a salt it's usually smaller, and in an alloy it also counts how the atoms share the space.", "Our own script averages the atoms' charges, and gives any maximum of the density on a bond between two like atoms of a non-metal or metalloid to those atoms.", "The remaining notes are on the crystal's structure and ground state.", "r²SCAN puts Cu's and Ag's filled d levels too high, so such a compound's gap is typically 0.6 to 1.1 eV too narrow, and can close."], "values": {"mean_charges_e": {"Cu": 0.41, "Al": 2.15, "As": -2.1, "Se": -1.3}, "mean_basin_volumes_Å3": {"Cu": 15.2, "Al": 6.9, "As": 37.8, "Se": 32.7}}, "structure": {"cell": {"a": 3.954, "c": 16.908}, "sites": [["Cu", "2a", 0, 0, 0], ["Al", "4e", 0, 0, 0.3344], ["As", "2c", 0, 0.5, 0.25], ["Se", "4f", 0, 0.5, 0.5819]], "relaxed_in": "r²SCAN", "starting_structure": "a calculated one, made by putting other elements into a structure from the Materials Project or the Crystallography Open Database and relaxing it with the learned potential PET-OMat"}, "ground_state": {"method": "r²SCAN", "program": "our DFT code", "energy_above_hull_meV_per_atom": 13, "magnetic_order": "none"}, "run_times": {"this_property": ["Our DFT code, r²SCAN single point with Bader charges (6 atoms, 400 k-points): 21 s on 4 vCPUs (Intel Xeon)."]}}